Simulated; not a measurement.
{"formula": "Cu3In2GaSe6", "space_group": "C2", "property": "point defect", "of": {"defect": "Cu vacancy", "site": ["Cu", "2a", 0, 0, 0]}, "method": {"name": "r²SCAN supercell at one k-point, searched from several starting structures in PBEsol, corrected for its size, and set against HSE06's band edges", "program": "VASP 6.6.1, with our DFT code for the band edges and the permittivity, and pydefect 0.10.1 for the correction"}, "notes": ["The remaining notes are on the crystal's structure and ground state.", "r²SCAN puts Cu's and Ag's filled d levels too high, so such a compound's gap is typically 0.6 to 1.1 eV too narrow, and can close."], "structure": {"cell": {"a": 8.107, "b": 11.491, "c": 12.828, "beta": 108.41}, "sites": [["Cu", "2a", 0, 0, 0], ["Cu", "2b", 0, 0.2508, 0.5], ["Cu", "4c", 0.1661, 0.502, 0.3288], ["Cu", "4c", 0.1717, 0.7517, 0.8412], ["In", "2a", 0, 0.501, 0], ["In", "2b", 0, 0.7516, 0.5], ["In", "4c", 0.1656, 1.0014, 0.3295], ["Ga", "4c", 0.1659, 0.2509, 0.8318], ["Se", "4c", 0.0745, 0.6287, 0.6802], ["Se", "4c", 0.0765, 0.8686, 0.1552], ["Se", "4c", 0.089, 0.3692, 0.1752], ["Se", "4c", 0.0968, 0.1321, 0.6652], ["Se", "4c", 0.2306, 0.3798, 0.4897], ["Se", "4c", 0.2326, 0.1303, -0.0034]], "relaxed_in": "r²SCAN", "starting_structure": "a calculated one from the Materials Project"}, "values": {"host_band_gap_eV": 0.95, "stable_charges": [0, -1], "transition_levels": [{"charges": "0/-1", "above_valence_band_eV": 0.04, "below_conduction_band_eV": 0.91, "kind": "shallow acceptor"}], "formation_energy_with_fermi_level_at_valence_band_top_eV": {"0": 0.42, "-1": 0.46}, "formation_energy_with_fermi_level_in_mid_gap_eV": -0.01, "growth_for_these_energies": {"favours_the_defect": "most", "chemical_potentials_from_elements_at_0_K_eV": {"Cu": -0.49}, "in_equilibrium_with": ["elemental Se", "solid CuInSe₂ from the Materials Project", "solid CuIn₅Se₈ (structure by analogy)"]}, "opposite_growth": {"chemical_potentials_from_elements_at_0_K_eV": {"Cu": 0.0}, "in_equilibrium_with": ["elemental Cu"], "adds_to_formation_energy_eV": 0.49}}, "ground_state": {"method": "r²SCAN", "program": "our DFT code", "energy_above_hull_meV_per_atom": 4, "magnetic_order": "none"}, "notes_on_the_results": {"notes": ["Charges from +1 to −1 were calculated, in a supercell of 72 atoms whose images lie 11.5 Å apart. There, at one mean-value k-point, away from Γ, VASP relaxed eight defect structures with PBEsol, and then, with r²SCAN, the best at each charge that the defect held. A relaxation stops, often at its first step in the second functional, once it is predicted to gain under 4 meV more in the first or 8 meV in the second, and that gain is counted. One that runs out of steps may have up to 50 meV left. The size correction (after Kumagai and Oba) uses a static permittivity of 11.7 to 12.3 by axis, from our DFT code's perturbation theory with r²SCAN. That functional gives this crystal a direct gap of only 0.20 eV, so the permittivity is a rough one, from a coarse k-mesh that avoids the points of high symmetry. Of three sites it is on the one that is lowest at a charge of −1, by 0.02 and 0.03 eV in PBEsol. Its other charges were started only there, and on another site its levels may differ. Of the four sites that Cu has, only three were calculated.", "Aligned by the mean electrostatic potential, HSE06's valence-band top lies 0.58 eV below r²SCAN's, and its conduction-band bottom 0.17 eV above r²SCAN's, whose gap is 0.20 eV with the supercell's settings. Unless it is said below, a deep level stays put while those edges move, so its depth changes by that edge's shift.", "The level (0/−1) is shallow: no deeper state of its hole was found by a search that began in PBEsol, and a hydrogen-like model with a calculated band mass of 0.46 free-electron masses binds it by roughly 0.043 eV.", "At a charge of −1, its 4 nearest Se (at first 2.42 Å away) move about 0.1 Å inwards.", "These energies put the crystal 4 meV per atom above its competing phases of other formulas, which is within the functional's error, so it is taken as level with them, which narrows the chemical potentials' range or fixes them.", "With the Fermi level less than 0.49 eV below the conduction-band bottom its energy is below zero, so it would form until it had pushed the Fermi level back."], "on_the_method": {"known_error": "This sort of defect wasn't checked systematically, but donors' levels deeper than 0.1 eV were 0.4 eV from measured ones on average, and anion vacancies' 0.6 eV; formation energies were 0.5 eV off for Schottky and Frenkel pairs, nearly all in halides, and a like calculation of neutral oxygen vacancies was 0.8 eV off."}}, "run_times": {"this_property": ["Our DFT code, r²SCAN single point (24 atoms, 18 k-points): 31 s on 4 vCPUs (AMD EPYC).", "Our DFT code, HSE06 single point, 2 runs (24 atoms, 30 k-points): 5.0 to 5.2 min each on 32 vCPUs (AMD EPYC).", "Our DFT code, HSE06 single point with band energies (24 atoms, 30 k-points, bands at 5 k-points): 8.4 min on 32 vCPUs (AMD EPYC).", "Our DFT code, r²SCAN single point with band energies (24 atoms, 45 k-points, bands at 4 k-points): 22 s on 16 vCPUs (AMD EPYC).", "Our DFT code, r²SCAN DFPT permittivity and Born charges with their ground state (24 atoms, 18 k-points): 20 min on 16 vCPUs (AMD EPYC).", "Our DFT code, r²SCAN DFPT Γ-point phonons with their ground state (24 atoms, 18 k-points): 3.8 min on 16 vCPUs (AMD EPYC).", "pydefect, finite-size charge corrections, 7 runs: 2 to 4 s each on 4 vCPUs (AMD EPYC), summing to 22 s.", "Its runs, timed or not, include those on the perfect crystal, and any on an element, but not those behind its hull of competing phases."]}}